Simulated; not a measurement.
{"formula": "VCuSi", "space_group": "Pnma", "property": "relaxed structure and formation energy", "method": {"name": "r²SCAN", "program": "dft", "known_error": "On magnetic metals in our tests, it missed measured formation enthalpies by 0.08 eV per atom and volumes by 2% on average. Its competing phases and elements may have used any of our builds. Put on one zero, their energies agreed within 0.13 meV per atom in nine of ten, but about one magnetic run in fifty ended in another state."}, "notes": ["A learned potential took the relaxation's first steps, and DFT finished it. No distortion of lower symmetry was looked for, except any that an order of spins or orbitals brings, so the crystal may be unstable against one.", "The hull is built from a list of measured and predicted phases of these elements, in the same method. Most of those were relaxed by a learned potential and then loosely by DFT, which in a few left the potential's cell as it was.", "In our tests the cohesive energies of 22 transition metals missed by 0.4 eV per atom on average, and a compound carries its elements' errors in proportion.", "The formation energy is relative to bcc V, fcc Cu and diamond Si.", "Our list of phases has no other structure of this formula, so none was compared."], "caution": "Some of these results are doubtful; see the notes after them.", "values": {"formation_energy_eV_per_atom": -0.32, "energy_above_hull_meV_per_atom": 59, "cohesive_energy_eV_per_atom": 4.73, "band_gap_eV": 0.0, "states_at_fermi_level_per_eV_per_atom": 0.29, "unenhanced_sommerfeld_coefficient_mJ_per_K2_per_mol_of_atoms": 0.67, "density_g_per_cm3": 6.23, "volume_Å3_per_atom": 12.67, "magnetic_order": "antiferromagnetic", "kind_of_order_is_decided_in_this_method": true, "net_moment_μB_per_formula_unit": 0.0, "dimensions_of_bonding": 3, "is_polar": false, "nearest_neighbours_Å": {"Cu–Si": 2.29, "V–Si": 2.51}, "neighbours": {"V": "5 Si (2 at 2.51, 1 at 2.58 and 2 at 2.59 Å), 6 Cu at 2.76 to 2.92 Å and 4 V (2 at 2.91 and 2 at 3.29 Å)", "Cu": "4 Si (1 at 2.29, 2 at 2.31 and 1 at 2.36 Å), 2 Cu at 2.61 Å and 6 V at 2.76 to 2.92 Å [distorted cuboctahedron]", "Si": "4 Cu (1 at 2.29, 2 at 2.31 and 1 at 2.36 Å) and 5 V (2 at 2.51, 1 at 2.58 and 2 at 2.59 Å)"}, "shortest_distances_of_other_pairs_Å": {"Si–Si": 3.44}, "lowest_mixture_of_other_formulas": [{"formula": "V5Si3", "space_group": "I4/mcm", "share_of_atoms": 0.476, "formation_energy_eV_per_atom": -0.622, "structure_is_from": "the Materials Project"}, {"formula": "Cu4Si", "space_group": "P2_13", "share_of_atoms": 0.417, "formation_energy_eV_per_atom": -0.081, "structure_is_from": "our own calculations"}, {"formula": "VSi2", "space_group": "P6_222", "share_of_atoms": 0.107, "formation_energy_eV_per_atom": -0.464, "structure_is_from": "the Materials Project"}], "energy_above_that_mixture_meV_per_atom": 59}, "structure": {"cell": {"a": 6.076, "b": 3.512, "c": 7.126}, "sites": [["V", "4c", 0.0263, 0.25, 0.1611], ["Cu", "4c", 0.1435, 0.25, 0.559], ["Si", "4c", 0.2665, 0.25, 0.8626]], "relaxed_in": "r²SCAN", "before_relaxation": {"source": "a calculated one from the Alexandria database", "space_group": "Pnma", "cell": {"a": 6.051, "b": 3.541, "c": 7.174}, "sites": [["V", "4c", 0.0262, 0.25, 0.163], ["Cu", "4c", 0.1446, 0.25, 0.5598], ["Si", "4c", 0.263, 0.25, 0.8643]]}}, "notes_on_the_results": {"notes": ["The states at the Fermi level are averaged over about 0.1 eV. Its bands overlap so little that this average may be what gives it most of them, so they and the Sommerfeld coefficient are only rough.", "Only some starts reach its moments, and DFT often gives such a metal moments that the real one lacks, so this one's may not be real.", "In its magnetic order, a distortion shifts atoms by up to 0.01 Å, which is averaged out in the structure that is given.", "It has no gap, as the valence and conduction bands overlap, by at least 0.19 eV."]}, "run_times": {"relaxation_and_ground_state": ["The learned potential PET-OMat, first guess at the structure, which DFT may not use (12 atoms): 8 s on 4 vCPUs (AMD EPYC).", "r²SCAN single point, 8 runs (12 atoms): from 11 s (320 k-points, light settings) to 24 s (576 k-points) on 4 vCPUs (AMD EPYC), summing to 2.1 min.", "r²SCAN single point, 16 runs (spin-polarised): from 9 s (12 atoms, 320 k-points, light settings) to 60 s (24 atoms, 189 k-points, light settings) on 16 vCPUs (AMD EPYC), summing to 7.4 min.", "r²SCAN relaxation, 3 runs: from 8 s (12 atoms, 270 k-points, 5 steps) to 37 s (24 atoms, 126 k-points, spin-polarised, 7 steps) on 16 vCPUs (AMD EPYC), summing to 57 s.", "r²SCAN single point with band energies, 3 runs (24 atoms, 288 k-points, spin-polarised): from 70 s (bands at 64 k-points) to 1.9 min (bands at 213 k-points) on 16 vCPUs (AMD EPYC), summing to 4.4 min.", "Together these used 3.5 vCPU-hours."]}}